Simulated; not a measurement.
{"material": "amorphous Sb₃₀Se₇₀", "nominal_atomic_percent": {"Sb": 30.0, "Se": 70.0}, "how_its_cells_were_made": "A learned potential (a NEP) made 4 melts of about 100 atoms. Molecular dynamics on the forces of r²SCAN+rVV10, by our DFT code at Γ and a low cutoff, cooled them from 1200 to 300 K at 14 K/ps, under 0.3 GPa. The same functional and build, without spin, then relaxed each glass's atoms and volume at 0 K. The load was chosen to bring six trial glasses near their measured densities when a learned potential cooled them. So fast a quench leaves more disorder than a real glass has, and keeps some of its melt's bonds. The composition may really crystallise or unmix.", "cell": "Number 4 of 4. One cell's values scatter about the glass's.", "atoms_in_the_cell": {"Sb": 30, "Se": 70}, "structure": {"method": "A quench on DFT's forces, last relaxed in r²SCAN+rVV10 by our DFT code.", "cubic_cell_side_angstrom": 14.658, "positions_angstrom": {"Sb": [[6.31, 2.17, 14.15], [8.85, 5.26, 0.37], [3.51, 13.7, 13.94], [9.57, 0.08, 8.32], [11.77, 3.71, 6.99], [13.39, 4.43, 11.29], [4.0, 12.73, 2.86], [14.25, 13.12, 7.43], [3.47, 13.13, 8.38], [7.01, 12.92, 0.35], [14.22, 7.41, 3.77], [10.01, 11.67, 5.49], [0.01, 8.42, 11.56], [3.09, 8.69, 4.65], [6.35, 11.05, 6.06], [11.72, 7.93, 14.03], [7.88, 3.58, 9.22], [11.99, 3.32, 1.46], [12.45, 12.62, 10.86], [3.75, 4.8, 13.42], [11.9, 9.14, 8.87], [5.19, 1.4, 6.88], [10.47, 9.6, 2.35], [9.75, 0.41, 4.04], [10.12, 2.54, 12.2], [12.52, 14.08, 1.09], [13.89, 11.61, 3.72], [4.73, 6.72, 10.6], [10.65, 6.66, 5.03], [4.64, 2.52, 3.35]], "Se": [[5.41, 7.45, 1.03], [4.41, 13.63, 6.0], [5.55, 3.89, 1.35], [14.24, 4.31, 7.49], [12.01, 0.86, 9.03], [1.78, 1.29, 4.96], [0.69, 9.65, 2.81], [0.19, 13.43, 2.14], [8.2, 9.57, 0.97], [3.57, 9.05, 10.48], [7.53, 8.09, 9.03], [4.97, 4.6, 4.98], [4.85, 5.82, 8.14], [1.04, 12.17, 5.49], [13.7, 6.62, 9.95], [3.06, 7.69, 1.16], [8.57, 2.23, 7.12], [12.12, 10.35, 0.56], [14.25, 7.36, 13.89], [12.15, 1.16, 3.2], [9.91, 12.7, 2.97], [5.17, 10.4, 11.54], [14.46, 9.35, 8.21], [12.47, 8.56, 5.38], [11.14, 7.11, 1.83], [9.89, 12.52, 11.41], [8.71, 9.83, 13.38], [11.16, 5.0, 13.86], [12.38, 4.74, 4.61], [13.69, 12.64, 13.33], [4.95, 0.41, 9.29], [7.54, 4.19, 12.95], [8.99, 14.65, 14.55], [4.21, 2.36, 12.65], [0.53, 14.09, 12.21], [1.46, 6.81, 5.43], [8.21, 1.43, 10.68], [1.38, 0.04, 8.4], [12.34, 9.81, 11.41], [8.18, 10.34, 9.18], [12.99, 1.59, 14.37], [11.2, 14.55, 6.14], [5.81, 14.5, 2.09], [12.19, 0.96, 11.41], [0.0, 3.11, 9.46], [8.44, 9.56, 5.32], [2.95, 10.05, 6.86], [2.04, 2.48, 2.92], [2.87, 2.68, 6.52], [4.72, 8.41, 6.8], [11.29, 11.59, 8.39], [7.94, 13.16, 6.06], [5.69, 10.9, 3.53], [2.4, 12.7, 11.84], [2.49, 5.55, 11.25], [10.39, 5.91, 7.49], [4.07, 11.46, 0.55], [0.44, 11.36, 9.2], [5.23, 3.57, 9.06], [8.9, 7.16, 10.74], [6.21, 11.54, 9.79], [6.21, 7.69, 3.23], [1.59, 4.34, 0.12], [6.9, 5.63, 4.1], [7.86, 7.61, 12.78], [5.85, 13.79, 12.83], [9.4, 3.05, 1.68], [10.93, 4.23, 10.33], [2.23, 5.65, 2.01], [10.1, 12.69, 13.76]]}}, "density": {"method": "The volume that r²SCAN+rVV10 gave in our DFT code, after its own quench.", "known_error": "It wasn't checked against measurements of glasses with Sb or Te.", "g_per_cm3": 4.84}, "thermal_conductivity": {"method": "Calculated by the harmonic theory of Allen and Feldman, in r²SCAN+rVV10 without spin, by our plane-wave PAW DFT code. That relaxed the cell's atoms again at its volume, to 0.003 eV/Å, and found its force constants by perturbation theory, at 300 eV and Γ. They were interpolated to 4×4×4 wavevectors, with the long-ranged forces of the Born charges. A mode's diffusivity sums its couplings to the others by the heat flux, and we gave that sum's delta function a Gaussian's standard deviation of 0.32 meV, which is four spacings of the lower half of the modes. The modes have Bose–Einstein statistics, and the structure is frozen at every temperature. Anharmonicity, the long free paths of sound waves, any electrons' heat and a film's interfaces are left out.", "known_error": "It usually reads low, and it failed its check on changes. For about 35 chalcogenide glasses and films at room temperature, it gave a median of about 0.75 of the measured value, and 0.6 to 1.15 for eight in ten. Most bulk selenides read about 0.7, as did Ge₂Sb₂Te₅, the best-measured film, while one laboratory's films and two Te-rich glasses mostly read high. It followed the changes among bulk Ge–Ga–Se glasses, but among like tellurides it did worse than assuming none. Other temperatures are unchecked, and many such glasses soften or crystallise below 600 K. Those checks were on cells that learned potentials had cooled, and none has tested cells that DFT cooled.", "at_300_k_w_per_m_k": 0.147, "along_x_y_and_z_at_300_k_w_per_m_k": [0.122, 0.157, 0.162], "by_temperature_w_per_m_k": {"100 K": 0.133, "150 K": 0.141, "200 K": 0.144, "250 K": 0.146, "300 K": 0.147, "400 K": 0.148, "500 K": 0.149, "600 K": 0.149}}, "dielectric_response": {"method": "Perturbation theory in r²SCAN+rVV10 by our DFT code, on one shifted k-point, with the ions' part from the harmonic modes at Γ. One soft mode can dominate that part in a cell.", "known_error": "These weren't checked against measurements, and defect levels in a quenched cell's gap can inflate them. In 99 chalcogenide cells the electronic constant was a median 6% above that of a method in VASP, and the static one 9%. In this cell, the program warned that the k-points may be too few for this response.", "electronic_dielectric_constant": 9.26, "static_dielectric_constant": 21.9, "mean_born_charges_e": {"Sb": 3.04, "Se": -1.3}}, "run_times": ["r²SCAN+rVV10 relaxation, perturbation theory with a field and Allen–Feldman sums in our DFT code (100 atoms): 778 s on 16 vCPUs (AMD EPYC)."]}